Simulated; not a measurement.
{"formula": "TiTe2", "space_group": "P-3m1", "property": "relaxed structure and ground state", "method": {"name": "vdW-DF2", "program": "VASP 6.6.1", "in_general": "The crystal is relaxed with density functional theory in VASP, a plane-wave PAW code, using vdW-DF2, a nonlocal van der Waals functional, with spin. DFT starts from a learned potential's guess (PET-MAD or PET-OMat) where that lies near the starting structure, and from the starting structure too where the guess goes far. A few collinear magnetic orders are tried wherever a moment survives, and the relaxation keeps the starting symmetry unless such an order lowers it. All this is at 0 K, for perfectly ordered crystals, without zero-point energy, spin–orbit coupling or a Hubbard U. VASP gives the energies, forces and stresses, and our own optimiser moves the atoms and the cell, with the stress corrected for the finite cutoff."}, "structure": {"cell": {"a": 3.969, "c": 6.935}, "sites": [["Ti", "1a", 0, 0, 0], ["Te", "2d", "1/3", "2/3", 0.2461]], "relaxed_in": "vdW-DF2", "starting_structure": "a measured one from the Crystallography Open Database", "before_relaxation": {"space_group": "P-3m1", "cell": {"a": 3.777, "c": 6.498}, "sites": [["Ti", "1a", 0, 0, 0], ["Te", "2d", "1/3", "2/3", 0.2628]]}}, "values": {"volume_Å3_per_atom": 31.53, "density_g_per_cm3": 5.32, "formation_energy_eV_per_atom": -0.659, "band_gap_eV": 0.0, "magnetic_order": "none"}, "measured": ["Measured at an unlisted temperature: a = 3.777 Å and c = 6.498 Å (Arnaud and Chevreton, Journal of Solid State Chemistry, 1981; COD 1008063). The relaxed volume is 17.9% larger. In the measured cell, the relaxed fractional coordinates put every atom within 0.11 Å of its measured place."], "notes_on_the_results": {"notes": ["Relaxed TiTe₂: space group P-3m1, 3 atoms in the primitive cell, 31.53 Å³ per atom, 5.32 g/cm³", "Neighbours: Ti has 6 Te at 2.86 Å [TiTe₆ octahedron]. Te has 3 Ti at 2.86 Å. The shortest Ti–Ti distance is 3.97 Å.", "The strongest bonds, judged by their lengths, form layers, and the shortest contact between those is Te–Te at 4.20 Å.", "Formation energy: −0.659 eV per atom, from hcp Ti (space group P6_3/mmc) and trigonal Te (space group P3_121).", "Magnetism: no moments. No lower state came from starting with parallel spins. The first, coarse run had moments, which died in the relaxation.", "Band gap (vdW-DF2): none, so it is a metal. The density of states at the Fermi level, averaged over about 0.1 eV, is 0.47 per eV per atom."]}, "run_times": {"this_calculation": ["VASP, vdW-DF2 single point, 3 runs (3 atoms, light settings): from 29 s (288 k-points) to 51 s (75 k-points, spin-polarised) on 16 vCPUs, summing to 1.9 min.", "The learned potential PET-OMat, finite-difference Hessian to precondition DFT's relaxation, 3 runs (3 atoms): 10 to 11 s each on 4 vCPUs (AMD EPYC), summing to 32 s.", "VASP, vdW-DF2 relaxation, 3 runs (3 atoms): from 2.6 min (243 k-points, spin-polarised, 5 steps) to 5.6 min (1,536 k-points, 4 steps) on 16 vCPUs, summing to 11 min.", "VASP, vdW-DF2 single point with band energies (3 atoms, 576 k-points, bands at 173 k-points): 63 s on 16 vCPUs (Intel Xeon).", "Together these used 3.7 vCPU-hours."]}}